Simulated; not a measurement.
{"formula": "AgZn2Ga", "space_group": "Imm2", "property": "Bader charges", "method": {"name": "r²SCAN, with Bader's analysis of the density", "program": "our DFT code", "known_error": "In our tests on over 100 crystals, our DFT code's and VASP's mean charges of an element differed by 0.01 e in the median, and by about 0.3 e at most, in perchlorates, where our DFT code's match a calculation with all the electrons."}, "notes": ["A Bader charge is not an oxidation state: in a salt it's usually smaller, and in an alloy it also counts how the atoms share the space.", "Our own script averages the atoms' charges, and gives any maximum of the density on a bond between two like atoms of a non-metal or metalloid to those atoms.", "Electrons between the atoms, as in an electride, count as an atom's unless the density has a maximum there."], "values": {"mean_charges_e": {"Ag": -0.26, "Zn": 0.12, "Ga": 0.02}, "mean_basin_volumes_Å3": {"Ag": 17.6, "Zn": 14.5, "Ga": 16.1}}, "structure": {"cell": {"a": 2.889, "b": 8.964, "c": 4.838}, "sites": [["Ag", "2a", 0, 0, 0], ["Zn", "4d", 0, 0.2527, 0.318], ["Ga", "2b", 0, 0.5, 0.9938]], "relaxed_in": "r²SCAN", "starting_structure": "a calculated one from the Alexandria database"}, "ground_state": {"method": "r²SCAN", "program": "our DFT code", "energy_above_hull_meV_per_atom": 83, "magnetic_order": "none"}, "run_times": {"this_property": ["Our DFT code, r²SCAN single point with Bader charges (4 atoms, 3,645 k-points): 84 s on 4 vCPUs (Intel Xeon)."]}}